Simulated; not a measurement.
{"formula": "Sr2Zn4Ga3Sn", "space_group": "P-4m2", "property": "surface energy and work function", "of": {"face": "(0 0 1)", "terminations": ["Sr, with Ga at 1.26 Å beneath it as cut", "Zn, with GaSn at 1.60 Å beneath it as cut"]}, "method": {"name": "r²SCAN on a slab", "program": "dft", "known_error": "In our r²SCAN tests, work functions were 0.2 eV too low on average and up to 0.7 (37 faces of 16 crystals), and five elements' mean surface energies within 21% of measurement; compounds' are untested."}, "notes": ["The surface stress is rough: in our test on one face of a metal, it went from 0.8 to 1.9 N/m with the mesh and the thickness.", "The cut breaks 20.8 Sr–Zn (3.34 Å), 10.4 Sr–Ga (3.60 Å), 10.4 Sr–Sn (3.60 Å) and 5.2 Zn–Ga (2.50 Å) bonds per nm², for the two new faces together.", "The slab's two sides differ, so its energy and stress are their means, and any pair of numbers is in the order of the terminations.", "The slab is bare and stoichiometric. A learned potential (PET-OMat) chose its cut and starting positions, from which r²SCAN relaxed it, with its middle held. A reconstruction may have been missed, and no other thickness was tried.", "The values leave out spin–orbit coupling."], "values": {"mean_surface_energy_J_per_m2": 1.04, "work_function_eV": [2.36, 3.76], "mean_tensile_surface_stress_averaged_over_directions_N_per_m": -0.1, "outer_atoms_move_out_from_slab_middle_A": [{"Sr": -0.21}, {"Zn": -0.17}]}, "structure": {"cell": {"a": 4.387, "c": 10.981}, "sites": [["Sr", "2g", 0, 0.5, 0.2406], ["Zn", "1a", 0, 0, 0], ["Zn", "1b", 0.5, 0.5, 0], ["Zn", "2g", 0, 0.5, 0.6461], ["Ga", "1c", 0.5, 0.5, 0.5], ["Ga", "2g", 0, 0.5, 0.8739], ["Sn", "1d", 0, 0, 0.5]], "relaxed_in": "r²SCAN", "starting_structure": "a calculated one from the Alexandria database", "slab": {"atoms": 10, "thickness_A": 11.0, "surface_cell": {"a": 4.39, "b": 4.39, "gamma": 90.0}}}, "ground_state": {"method": "r²SCAN", "program": "dft", "energy_above_hull_meV_per_atom": 44, "magnetic_order": "none"}, "notes_on_the_results": {"notes": ["Another cut of this face gives 1.04 J/m², as the mean of its two sides."]}, "run_times": {"this_property": ["The learned potential PET-OMat, first guess at the structure, which DFT may not use (10 atoms): 9 s on 4 vCPUs (Intel Xeon).", "The learned potential PET-OMat, screening and relaxations of candidate slabs, 3 runs (at most 112 atoms): from 30 s (1 face) to 5.2 min (13 faces) on 16 vCPUs, summing to 6.4 min.", "r²SCAN relaxation in a fixed cell, 4 runs (cell with vacuum): from 22 s (20 atoms, 36 k-points, 4 steps) to 45 s (30 atoms, 36 k-points, 5 steps) on 16 vCPUs, summing to 2.2 min.", "r²SCAN single point, 7 runs: from 9 s (10 atoms, 1,014 k-points) to 2.0 min (30 atoms, 65 k-points, cell with vacuum) on 16 vCPUs, summing to 5.8 min.", "r²SCAN single point (10 atoms, 169 k-points, cell with vacuum): 1.9 min on 4 vCPUs (Intel Xeon).", "Together these used 4.0 vCPU-hours.", "These runs were for 4 cuts of its faces together."]}}